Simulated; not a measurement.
{"formula": "Bi2(SeO3)2(SeO4)", "space_group": "C2/c", "property": "vacancy", "of": {"defect": "Se vacancy", "site": ["Se", "8f", 0.1261, 0.4271, 0.4675], "charge": 0}, "method": {"name": "r²SCAN supercell, relaxed in a fixed cell", "program": "dft", "known_error": "In 25 pure metals the vacancy's energy was 0.3 eV from the measured one on average and up to 1.1 eV off, and five vacancies other than O's in compounds with a gap were 0.2 to 1.1 eV too low; no alloy or metallic compound was checked, and of magnetic compounds only two oxides, whose O vacancies were 0.3 and 0.9 eV too high."}, "notes": ["Those differ slightly, which adds to the error of any difference between the runs, and can by itself fail a check.", "It is in a supercell of 120 atoms that repeats every 11.1 Å.", "In the compound the chemical potential of Se is at most its element's, and wherever it is lower, the vacancy costs less by as much.", "Only the neutral defect was calculated, though in a crystal with a gap a charged one may cost less.", "An element's sites are numbered in the order in which the structure lists them.", "The values leave out spin–orbit coupling.", "The remaining notes are on the crystal's structure and ground state.", "With spin–orbit coupling a gap in r²SCAN is usually too narrow, so it needn't be nearer the real one than the gap without."], "caution": "The crystal's structure or ground state is in some doubt; see the notes after the results.", "values": {"formation_energy_with_its_atom_put_in_its_element_eV": 3.76, "the_same_with_no_atom_moved_eV": 8.66, "element_as": "trigonal Se (space group P3_121)", "change_of_net_moment_muB": 2.0}, "structure": {"cell": {"a": 15.994, "b": 7.568, "c": 8.089, "beta": 112.99}, "sites": [["Bi", "8f", 0.18, 0.1536, 0.1505], ["Se", "4e", 0, 0.8911, 0.25], ["Se", "8f", 0.1261, 0.4271, 0.4675], ["O", "8f", 0.0196, 0.2282, 0.9318], ["O", "8f", 0.0927, 0.0121, 0.305], ["O", "8f", 0.1294, 0.3747, 0.2654], ["O", "8f", 0.1914, 0.2711, 0.6112], ["O", "8f", 0.2053, 0.3995, 0.0185]], "relaxed_in": "r²SCAN", "starting_structure": "a measured one from the Crystallography Open Database"}, "ground_state": {"method": "r²SCAN", "program": "dft", "energy_above_hull_meV_per_atom": 0, "magnetic_order": "none"}, "notes_on_the_results": {"notes": ["Of the sites that DFT relaxed, the cheapest is Se2.", "Relaxing moves the nearest atoms: 3 O by between 1.08 Å inwards and 0.47 Å outwards. That counts only the distance from the site, and the whole move is up to 1.77 Å. The distances that shorten by 0.4 Å or more, to under 3.6 Å, are 1 O–O from 2.69 to 1.20 Å, 1 Bi–O from 3.22 to 2.16 Å, 1 Bi–Bi from 4.37 to 3.51 Å, 1 Bi–O from 3.24 to 2.63 Å, 1 Bi–O from 3.55 to 2.73 Å, 1 Bi–O from 3.24 to 2.77 Å and 10 more, which may include new bonds. Further out, 1 Bi and 1 O move by 0.8 to 1.2 Å.", "The crystal's gap in r²SCAN is 4.06 eV, and the vacancy leaves 2.0 empty states in it, about 2.8 eV above the valence band. Its filled levels lie up to about 0.1 eV above the valence band.", "A learned potential (PET-OMat) gave DFT its first guesses. It also pushed the atoms around this vacancy to look for other minima, and the lowest that it reached in that way led DFT to a higher form. Nine further starting structures for DFT had a new bond or two between the vacancy's anions. Those gave no clearly lower form. Each guess in which two O had paired was also relaxed with spin on them from its first step. That gave the lowest form. Such a search can miss a still lower form. Also relaxed: Se2 from a pushed guess, 1.01 eV higher (its largest move is O's 1.67 Å, its shortest new contact is O–O at 1.43 Å and its highest filled level lies about 1.2 eV above the valence band); Se1 from a starting structure with bonded anions, 1.70 eV higher (its largest move is O's 2.33 Å, its shortest new contact is O–O at 1.42 Å and its highest filled level lies about 0.7 eV above the valence band); Se1 from its first guess, 1.72 eV higher (its largest move is O's 1.54 Å, its shortest new contact is O–O at 1.35 Å and its highest filled level lies about 1.6 eV above the valence band); Se1 from the undistorted crystal, 1.85 eV higher; Se2 from a starting structure with bonded anions, 1.88 eV higher; Se1 from a pushed guess, 2.06 eV higher; Se1 from a starting structure with bonded anions, 2.20 eV higher; Se1 from a starting structure with bonded anions, 2.26 eV higher. Part of that comparison is only on the relaxation's coarser k-points.", "The remaining notes are on the crystal's structure and ground state.", "The ground state's band edges weren't searched for again with spin–orbit coupling, so its gap with that may be too wide.", "Without spin–orbit coupling, a wide gap in r²SCAN of an oxide of Bi is typically within about 10% of the measured edge of absorption."]}, "run_times": {"this_property": ["The learned potential PET-OMat, relaxations of a supercell with a vacancy (119 atoms, 2 defect positions): 8.5 min on 16 vCPUs (AMD EPYC).", "r²SCAN relaxation in a fixed cell, 22 runs (4 k-points): from 68 s (119 atoms, 10 steps) to 5.9 min (119 atoms, 36 steps) on 16 vCPUs, summing to 61 min.", "r²SCAN single point, 32 runs (119 atoms): from 30 s (4 k-points) to 3.4 min (12 k-points, spin-polarised) on 16 vCPUs, summing to 39 min.", "r²SCAN single point, 4 runs: from 18 s (30 atoms, 48 k-points) to 12 min (119 atoms, 4 k-points, spin-polarised) on 4 vCPUs, summing to 25 min.", "r²SCAN single point, 5 runs (119 atoms, 4 k-points, spin-polarised): 3.6 to 4.5 min each on 16 vCPUs, summing to 21 min.", "r²SCAN relaxation in a fixed cell (119 atoms, 4 k-points, spin-polarised, 12 steps): 63 min on 16 vCPUs (Intel Xeon).", "Together these used 53 vCPU-hours.", "Its runs, timed or not, include those on the perfect crystal, but not any shared ones behind its element's energy."]}}